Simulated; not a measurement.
{"formula": "PbBi2Nb2O9", "space_group": "I4/mmm", "property": "band gap", "method": {"name": "HSE06, without phonons or spin–orbit coupling, but for the values that name the coupling", "program": "dft", "known_error": "In our tests on 25 oxides of early transition metals to which it gave 2 to 4 eV, HSE06 missed the measured gap, mostly an edge of absorption, by 0.4 eV on average, and was usually too wide."}, "notes": ["The change that spin–orbit coupling makes to the gap is from HSE06 made self-consistent with it.", "Coordinates of k are in the reciprocal axes of the conventional cell.", "The remaining notes are on the crystal's structure and ground state.", "A real form can lie above another if it is made at high pressure or temperature. DFT can also misrank two forms, as r²SCAN puts rutile above anatase, and hcp Co above bcc."], "structure": {"cell": {"a": 3.917, "c": 24.678}, "sites": [["Pb", "2a", 0, 0, 0], ["Bi", "4e", 0, 0, 0.2007], ["Nb", "4e", 0, 0, 0.4119], ["O", "2b", 0, 0, 0.5], ["O", "4d", 0, 0.5, 0.25], ["O", "4e", 0, 0, 0.3363], ["O", "8g", 0, 0.5, 0.0803]], "relaxed_in": "r²SCAN", "starting_structure": "a calculated one from the Materials Project"}, "values": {"band_gap_eV": 2.39, "gap_type": "indirect", "valence_top_at": "zone-boundary point k = (0.5, 0, 0.5)", "conduction_bottom_at": "Γ", "least_direct_gap_eV": 3.51, "least_direct_gap_at": "zone-boundary point k = (0, 0, 1)", "band_gap_with_spin_orbit_eV": 2.36, "least_direct_gap_with_spin_orbit_eV": 3.54}, "measured": ["Measured on PbBi2Nb2O9 (Cmc21): optical gap 2.88 eV.", "Measured on Nb2Bi2PbO9 (Cmc21): optical gap 2.88 eV (at an unstated temperature, by diffuse reflectance, on a powder)."], "ground_state": {"method": "r²SCAN", "program": "dft", "energy_above_hull_meV_per_atom": 29, "band_gap_eV": 1.65, "band_gap_with_spin_orbit_eV": 1.65, "magnetic_order": "none"}, "notes_on_the_results": {"notes": ["The remaining notes are on the crystal's structure and ground state.", "Another structure of this formula, one from the Materials Project in space group Cmc2_1, lies 29 meV per atom below the crystal."]}, "run_times": {"this_property": ["HSE06 single point with band energies, 2 runs (14 atoms): 18 s (49 k-points, bands at 3 k-points) and 18 s (25 k-points, bands at 2 k-points) on 16 vCPUs (AMD EPYC).", "HSE06+SOC single point with band energies (14 atoms, 25 k-points, bands at 2 k-points): 79 s on 16 vCPUs (AMD EPYC).", "Together these used 31 vCPU-minutes."]}}